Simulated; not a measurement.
{"formula": "KGaSe3", "space_group": "P1", "property": "band gap", "method": {"name": "HSE06, without phonons or spin–orbit coupling, but for the values that name the coupling", "program": "dft", "known_error": "In our tests on 150 semiconductors to which it gave 1 to 4 eV, HSE06 missed the measured gap by 0.3 eV on average, and was up to about 1 eV too narrow in ionic ones."}, "notes": ["HSE06's band edges were sought on its k-mesh, at points where the ground state's bands lie at or near their edges, and where its own levels pointed to a narrower gap. So a place that symmetry doesn't fix is usually taken from those bands, and is only rough.", "In our tests on 16 gaps under 4 eV, HSE06 with the coupling was 0.2 eV narrower than measured on average, and it can be 1 eV narrower in an ionic crystal.", "Coordinates of k are in the reciprocal axes of the conventional cell."], "caution": "The crystal's structure or ground state is in some doubt; see the notes after the results.", "values": {"band_gap_eV": 2.72, "gap_type": "indirect", "valence_top_at": "near k = (0.04, 0.03, −0.1)", "conduction_bottom_at": "near k = (0.03, 0.3, −0.33)", "least_direct_gap_eV": 2.82, "least_direct_gap_at": "near k = (0.03, 0.24, −0.27)", "band_gap_with_spin_orbit_eV": 2.66}, "structure": {"cell": {"a": 6.899, "b": 7.124, "c": 7.405, "alpha": 112.32, "beta": 107.38, "gamma": 105.49}, "sites": [["K", "1a", 0, 0, 0], ["K", "1a", 0.4832, 0.7426, 0.3916], ["Ga", "1a", 0.3926, 0.2942, 0.6684], ["Ga", "1a", 0.902, 0.365, 0.6146], ["Se", "1a", 0.1759, 0.6972, 0.661], ["Se", "1a", 0.4733, 0.6782, 0.9076], ["Se", "1a", 0.5194, 0.269, 0.3945], ["Se", "1a", 0.6236, 0.207, 0.9113], ["Se", "1a", 0.9645, 0.4875, 0.9902], ["Se", "1a", 0.9961, 0.0556, 0.4812]], "relaxed_in": "r²SCAN+rVV10", "starting_structure": "a calculated one from the Alexandria database"}, "ground_state": {"method": "r²SCAN+rVV10", "program": "dft", "energy_above_hull_meV_per_atom": 34, "band_gap_eV": 2.04, "magnetic_order": "none"}, "notes_on_the_results": {"notes": ["At their nearest, the two edges' k-points lie 0.27 Å⁻¹ apart.", "The gap with spin–orbit coupling is HSE06's, less the 0.06 eV that the coupling takes from the gap in r²SCAN on this structure.", "The remaining notes are on the crystal's structure and ground state.", "Learned potentials relaxed some other structures of this formula and put them higher, and DFT didn't calculate them, so one may still be lower."]}, "run_times": {"this_property": ["HSE06 single point with band energies (10 atoms, 36 k-points, bands at 9 k-points): 29 s on 16 vCPUs (AMD EPYC).", "r²SCAN single point (10 atoms, 36 k-points): 16 s on 4 vCPUs (Intel Xeon).", "r²SCAN single point (10 atoms, 150 k-points): 15 s on 16 vCPUs (AMD EPYC).", "r²SCAN single point with band energies (10 atoms, 36 k-points, bands at 125 k-points): 12 s on 16 vCPUs (AMD EPYC).", "r²SCAN single point with band energies, 2 runs (10 atoms, 36 k-points): 30 s (bands at 24 k-points) and 47 s (bands at 30 k-points) on 4 vCPUs (Intel Xeon).", "r²SCAN+SOC single point with band energies (10 atoms, 36 k-points, with a search for the band edges over many further k-points): 46 s on 16 vCPUs (AMD EPYC).", "Together these used 33 vCPU-minutes.", "Of these, the runs added for a study of the band edges with spin–orbit coupling (methods run: r²SCAN, r²SCAN+SOC) used 26 vCPU-minutes.", "A calculation may also rest on runs that weren't added for it."]}}